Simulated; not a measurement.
{"defect": "a vacancy of O", "passivant": "Cl", "place": "1.2 Å into the amorphous HfO₂ from interface 1, amorphous HfO₂ under amorphous SiO₂", "stack": "amorphous HfO₂ on amorphous SiO₂", "series": ["the passivants of one O vacancy (at O222, a vacancy of O) in a stack of amorphous HfO₂ on amorphous SiO₂, by the passivant", "Cl at the O vacancy of amorphous HfO₂ in a stack of amorphous HfO₂ on amorphous SiO₂, by its depth at interface 1, amorphous HfO₂ under amorphous SiO₂"], "model": "The clean cell has 225 atoms and is 11.0 × 11.0 Å in the plane. It repeats 12 Å of amorphous HfO₂ and 12 Å of amorphous SiO₂, with no vacuum. The periodic stack has 12 Å of amorphous HfO₂ and 12 Å of amorphous SiO₂, with two abrupt interfaces and no hydrogen. Both glasses were melted and quenched together, with walls to keep their cations from mixing, on the learned potential NEP89, and then annealed on the learned potential PET-MAD, while a restraint kept the layers from polarising along the normal. This one was chosen from 12 that r²SCAN relaxed, by their energies, gaps, built-in fields and odd coordinations. r²SCAN aged it by keeping whichever of 441 local disturbances lowered it, and relaxed its atoms and its period at a fixed area. It is one model of many possible local structures.", "method": "Plane-wave PAW DFT in our DFT code, with waves that fade out about a cutoff of 510 eV and end at 561, the one k-point (¼, ¼, ¼) and 0.01 eV of Gaussian smearing. The meta-GGA r²SCAN and the screened hybrid HSE06 each relaxed all the atoms, at a fixed lattice. The learned potential PET-MAD, which knows no charge, relaxed 34 starts of the bare defect and 44 with the passivant, and proposed their forms. Rough neutral single points, and then the relaxed states' orbitals, suggested which charges could be stable with the Fermi level between about -0.8 and 6.7 eV on HSE06's scale below. No charge past ±4 was tried, nor past ±2 in a cell that differs from the clean one only by an O atom or an added H. r²SCAN relaxed the likeliest forms, and any that were built by rule, with the charge +2, +1, 0 or −1 when bare and +4, +3, +2, +1, 0, −1, −3 or −4 with the passivant. In each charge that the bare defect or the passivated one held, it also relaxed any new form among the lowest two that another learned potential found from those forms and 32 or more distortions. For the bare and the passivated defect that search had two rounds, whose starts and forms are counted together, repeats included. The second had more and other distortions, and handed up to twice as many forms to r²SCAN. HSE06 relaxed the lowest of them, and further starts. Each charge's lowest state was then solved again with a free spin and a search for lower electronic states. A charge counts only if it stays at the defect, and its periodic images are removed by this study's own solution of Komsa and Pasquarello's model for layered dielectrics. The single points are only of the charges that HSE06 holds. So small a cell can't show a shallow level. A layer's band edges are calculated apart, in the same functional on a k-mesh, and lined up by the potential at its inner atoms. They are the bulk material's, and lack a thin layer's confinement, though a monolayer's are those of the lone sheet. A crystal's have r²SCAN's shift from spin–orbit coupling, which nothing else has, and a glass's lie in the tails of its bands. No energy has vibrations or temperature.", "known_errors": "Against 10 measured activation energies of H₂'s reaction with dangling bonds and of the H's loss, with zero-point terms, HSE06 was 0.35 eV off on average (16% of their size). That missed our marks, but beat predicting no change between like cases. The others' mean misses were: HISS 0.36 eV (17%), r²SCAN 0.39 eV (18%). At the Si and Ge of a channel, its barriers counted from H₂ in the gas were on average 0.33 eV too low (21%), and its energies to free an H atom 0.48 eV too high (18%). Some of the measured barriers count from H₂ dissolved in the oxide, which could move that first error by 0.1 eV (6%) either way. Those are all in Si, SiGe, SiC or SiO₂, and no other material's, passivant's or step's energy was checked. r²SCAN's anharmonic X–H stretches were on average 2.6% from 12 measured ones, some of them on free surfaces. That failed our check, as it did no better between like cases than predicting no change. Against 10 measured levels of dangling bonds at Si and SiC under SiO₂, HSE06 was 0.58 eV off on average (28% of the gap). That failed our check, as it did no better between like cases than predicting no change. On Si its +1/0 levels were on average 0.31 eV too low (28%), and its 0/−1 levels 0.13 eV too high (12%). On SiC those of a C adatom over a second-layer C, which may not be the measured centre, were 2.01 eV too high (62%). Against 46 measured levels of main-group defects in bulk crystals, placed in the middle of such stacks' channels, HSE06 gave a value for 43, and was 0.13 eV off on average (7% of the gap). That missed our marks, but beat predicting no change between like cases. Against 24 measured levels of transition metals placed likewise, HSE06 was 0.18 eV off on average (13% of the gap). That passed our check. Against 9 measured levels in insulators, which are less surely assigned, HSE06 gave a value for 7, and was 0.54 eV off on average (8% of the insulator's calculated gap), mostly too low. That missed our marks, but beat predicting no change between like cases. Against 36 measured valence offsets at insulators, HSE06 was 0.73 eV off on average (36% of their size), mostly too low. That missed our marks, but beat predicting no change between like cases. HSE06's isotropic hyperfine couplings were a median of 22% from 9 measured ones. That missed our marks, but beat predicting no change between like cases. This stack's HSE06 barrier for holes from amorphous HfO₂ into amorphous SiO₂, as a mean over its interfaces, is 0.37 eV (36%) under the median of 2 laboratories' measurements. A 4×4 k-mesh moved r²SCAN's formation energies of seven defects by up to 0.03 eV (about 1%) in a stack on Si that is 12 Å wide, and a Si vacancy's by 0.18 eV (about 5%) in one of 11 Å. The search for forms had one round unless the method says two, and it can miss a lower one, above all in a glass. After one round, a harder search put some charge over 0.1 eV lower in r²SCAN in 18 of 70 random defects, by 0.55 eV on average (19% of those formation energies) and up to 1.3. After two, a third round did so in 8 of 50 others, by 0.47 eV on average (23% of those formation energies) and up to 1.0. A state with fewer than two unpaired electrons had our DFT code's light search for lower electronic states, and its standard one lowered none of 180 such states. In 139 defects, VASP's r²SCAN levels on the same structures differed by 0.02 eV on average (0.8% of the first layer's HSE06 gap). In 73 cases drawn at random, a wider search from another seed found a passivated form over 0.1 eV lower in r²SCAN for 21, by up to 3.44 eV (74% of its binding energy). In 69 cases, VASP's r²SCAN binding energy on the same structures differed by 0.03 eV on average (0.5%).", "notes": ["Bare: In r²SCAN charge +2 lies 0.79 eV lower, by its relaxation alone, once the defect has moved to a site nearby, which isn't counted here.", "Bare: No vacancy was annealed. An ionic glass can close up around an ionised one, so charge +2 may reach lower forms, which would raise its levels. In two bulk cells of amorphous IGZO, anneals gained 0.5 to 0.9 eV, though much of that may have been the glass's own ageing.", "With the passivant: In HSE06's charge +1 the stack has rebonded well beyond the defect, and an atom over 5 Å away has moved by over 1 Å. Its energy and levels include that rearrangement.", "With the passivant: A level within about 1 eV of an edge of amorphous HfO₂ may be that of a carrier which the glass traps by itself, beside the defect."], "conventions": "Edges, levels and orbitals count from each functional's own valence edge of amorphous HfO₂, where that layer comes nearest to the bare defect. A built-in field makes that edge vary with depth, which moves any energy that changes the charge. A binding energy is what it takes to remove the passivant, and a reaction energy is negative where passivation gives energy off. An energy at an edge or at mid-gap has the Fermi level there in amorphous HfO₂, and each defect in its lowest held charge. Atoms keep their numbers in the clean stack, added ones follow those, and z runs across the layers. Each near atom is at its periodic image nearest the defect, so a bond may cross the cell's edge. An IAO charge is an atom's charge in our DFT code's intrinsic atomic orbitals.", "band_edges_eV": {"HSE06": {"amorphous HfO₂": {"valence": 0.0, "conduction": 5.55}, "amorphous SiO₂": {"valence": -0.81, "conduction": 6.66}}, "HISS": {"amorphous HfO₂": {"valence": 0.0, "conduction": 6.36}, "amorphous SiO₂": {"valence": -0.92, "conduction": 7.62}}, "TASK": {"amorphous HfO₂": {"valence": 0.0, "conduction": 5.32}, "amorphous SiO₂": {"valence": -0.83, "conduction": 7.67}}, "r²SCAN": {"amorphous HfO₂": {"valence": 0.0, "conduction": 4.44}, "amorphous SiO₂": {"valence": -0.73, "conduction": 5.63}}}, "binding_energy_eV": {"against a free Cl atom": {"with both in charge +1": {"HSE06": 4.91, "HISS": 5.04, "r²SCAN": 5.05}, "with both in charge 0": {"HSE06": 3.63, "HISS": 3.73, "r²SCAN": 3.94}, "at the valence edge": {"HSE06": 0.94, "HISS": 0.55, "r²SCAN": 2.0}, "at mid-gap": {"HSE06": 3.71, "HISS": 3.73, "r²SCAN": 4.22}, "at the conduction edge": {"HSE06": 4.48, "HISS": 4.68, "r²SCAN": 4.47}}}, "reaction_energy_at_mid-gap_eV": {"exchanging atoms with Cl₂ molecules": {"HSE06": -2.41, "HISS": -2.52, "r²SCAN": -2.92}}, "effect on the gap of amorphous HfO₂": {"bare, it has a deep level in the gap; with the passivant, it has a deep level in the gap": ["HSE06", "HISS", "TASK", "r²SCAN"]}, "lowest_held_charges_as_the_Fermi_level_rises_through_that_gap": {"bare": {"HSE06": ["+2", "0"], "HISS": ["+2", "0"], "TASK": ["+2", "0"], "r²SCAN": ["+2", "0"]}, "passivated": {"HSE06": ["+1", "−1"], "HISS": ["+1", "−1"], "TASK": ["+1", "−1"], "r²SCAN": ["+1", "−1"]}}, "charge_transition_levels_eV": {"bare": {"+2/+1, which are never the lowest together in HSE06": {"HSE06": 3.97, "HISS": 4.49, "TASK": 3.62, "r²SCAN": 3.05}, "+2/0": {"HSE06": 3.84, "HISS": 4.39, "TASK": 3.49, "r²SCAN": 3.01}, "+1/0, which are never the lowest together in HSE06": {"HSE06": 3.7, "HISS": 4.3, "TASK": 3.35, "r²SCAN": 2.97}}, "passivated": {"+1/0, which are never the lowest together in HSE06": {"HSE06": 4.98, "HISS": 5.61, "TASK": 4.72, "r²SCAN": 4.07}, "+1/−1": {"HSE06": 4.84, "HISS": 5.51, "TASK": 4.56, "r²SCAN": 3.99}, "0/−1, which are never the lowest together in HSE06": {"HSE06": 4.7, "HISS": 5.4, "TASK": 4.4, "r²SCAN": 3.92}}}, "agreement_of_the_functionals": {"spread_of_the_binding_energy_at_mid-gap": "0.51 eV, or 14% of HSE06's binding energy", "all_give_the_reaction_with_the_elements_one_sign": true}, "bare_at_mid-gap_in_HSE06": [{"charge": "+2", "net_spin_moment_mu_B": 0, "atoms": [{"atom": "Hf24", "bonds_angstrom": {"O72": 1.946, "O191": 2.018, "O162": 2.038, "O195": 2.071, "O80": 2.075}, "iao_charge": 1.65, "iao_charge_in_the_clean_stack": 1.61}, {"atom": "Hf40", "bonds_angstrom": {"O46": 1.954, "O207": 2.05, "O114": 2.058, "O198": 2.083, "O209": 2.088}, "iao_charge": 1.69, "iao_charge_in_the_clean_stack": 1.68}, {"atom": "Hf20", "bonds_angstrom": {"O50": 2.0, "O195": 2.068, "O91": 2.097, "O106": 2.138, "O69": 2.152, "O109": 2.165}, "iao_charge": 1.53, "iao_charge_in_the_clean_stack": 1.57}, {"atom": "Hf3", "bonds_angstrom": {"O78": 1.927, "O80": 1.997, "O120": 2.005, "O79": 2.024, "O109": 2.162}, "iao_charge": 1.51, "iao_charge_in_the_clean_stack": 1.56}, {"atom": "O114", "bonds_angstrom": {"Hf40": 2.058, "Hf36": 2.079, "Hf25": 2.21}, "bond_angles_degrees": [102.7, 106.7, 109.1], "iao_charge": -0.8, "iao_charge_in_the_clean_stack": -0.81}, {"atom": "Hf10", "bonds_angstrom": {"O179": 1.921, "O177": 2.014, "O215": 2.021, "O91": 2.035, "O195": 2.404}, "iao_charge": 1.62, "iao_charge_in_the_clean_stack": 1.6}, {"atom": "O220", "bonds_angstrom": {"Hf17": 2.006, "Hf8": 2.126, "Hf25": 2.14}, "bond_angles_degrees": [105.1, 120.3, 122.4], "iao_charge": -0.78, "iao_charge_in_the_clean_stack": -0.79}, {"atom": "Hf17", "bonds_angstrom": {"O194": 1.95, "O220": 2.006, "O219": 2.034, "O56": 2.055, "O211": 2.099}, "iao_charge": 1.57, "iao_charge_in_the_clean_stack": 1.56}], "distances_across_the_defect_angstrom": {"Hf24–Hf20": 3.66, "Hf24–Hf40": 4.73, "Hf40–Hf20": 4.83}, "new_bonds_angstrom": {"Hf14–O171": 2.52, "Hf40–O209": 2.09}, "broken_bonds_angstrom": {"Hf3–O114": 3.24, "Hf10–O220": 3.05, "Hf17–O78": 3.15, "Hf28–O89": 2.86, "Hf33–O195": 3.01, "Hf40–O50": 3.15}, "largest_move_of_a_host_atom_angstrom": {"within 5 Å": 1.16, "beyond": 0.82}, "included_correction_for_periodic_images_eV": 0.14}], "passivated_in_HSE06": [{"charge": "+1", "net_spin_moment_mu_B": 0, "atoms": [{"atom": "Cl226", "bonds_angstrom": {"Hf24": 2.596, "Hf20": 2.66, "Hf40": 3.009}, "bond_angles_degrees": [79.7, 105.3, 110.7], "iao_charge": -0.32}, {"atom": "Hf1", "bonds_angstrom": {"O210": 1.911, "O224": 1.991, "O47": 2.051, "O215": 2.08, "O43": 2.15}, "iao_charge": 1.6, "iao_charge_in_the_clean_stack": 1.58}, {"atom": "O79", "bonds_angstrom": {"Hf3": 2.007, "Hf35": 2.079, "Hf6": 2.189}, "bond_angles_degrees": [101.0, 107.4, 116.1], "iao_charge": -0.76, "iao_charge_in_the_clean_stack": -0.74}, {"atom": "Hf3", "bonds_angstrom": {"O78": 1.918, "O79": 2.007, "O80": 2.007, "O120": 2.029, "O109": 2.126}, "iao_charge": 1.48, "iao_charge_in_the_clean_stack": 1.56}, {"atom": "O114", "bonds_angstrom": {"Hf36": 2.054, "Hf40": 2.096, "Hf25": 2.227}, "bond_angles_degrees": [100.4, 107.9, 108.7], "iao_charge": -0.8, "iao_charge_in_the_clean_stack": -0.81}, {"atom": "Hf6", "bonds_angstrom": {"O98": 2.006, "O107": 2.057, "O119": 2.081, "O171": 2.108, "O79": 2.189, "O77": 2.193, "O191": 2.651}, "iao_charge": 1.56, "iao_charge_in_the_clean_stack": 1.6}, {"atom": "O80", "bonds_angstrom": {"Hf3": 2.007, "Hf24": 2.012, "Hf20": 2.194}, "bond_angles_degrees": [106.4, 107.7, 145.5], "iao_charge": -0.77, "iao_charge_in_the_clean_stack": -0.8}, {"atom": "Hf7", "bonds_angstrom": {"O219": 1.975, "O202": 2.014, "O224": 2.113, "O189": 2.125, "O108": 2.133, "O211": 2.181}, "iao_charge": 1.52, "iao_charge_in_the_clean_stack": 1.49}], "new_bonds_angstrom": {"Hf6–O79": 2.19, "Hf8–O71": 2.77, "Hf9–O100": 2.19, "Hf14–O50": 2.19, "Hf17–O163": 2.66, "Hf20–O80": 2.19, "Hf20–Cl226": 2.66, "Hf24–Cl226": 2.6, "Hf39–O105": 2.3, "Hf40–O209": 2.14, "Hf40–Cl226": 3.01}, "broken_bonds_angstrom": {"Hf1–O79": 3.19, "Hf3–O114": 3.07, "Hf6–O80": 3.21, "Hf7–O184": 3.01, "Hf9–O204": 3.31, "Hf10–O220": 3.13, "Hf11–O69": 3.58, "Hf17–O78": 3.5, "Hf20–O50": 3.63, "Hf25–O100": 3.14, "Hf28–O89": 3.17, "Hf35–O43": 3.06}, "largest_move_of_a_host_atom_angstrom": {"within 5 Å": 1.23, "beyond": 1.19}, "included_correction_for_periodic_images_eV": 0.03, "near_atoms_angstrom": {"Cl226": [0.51, 0.16, 0.28], "Hf24": [0.02, -2.39, 0.28], "O80": [-0.44, -1.87, -1.6], "Hf20": [1.1, -0.44, -2.24], "Hf40": [-2.19, 1.48, 0.44], "O50": [-1.11, 2.2, -1.12], "O114": [-2.65, -0.25, -0.65], "O46": [-1.05, 1.96, 2.03], "O162": [-1.76, -2.21, 1.16], "O195": [2.03, -2.08, -1.35], "O91": [3.0, 0.2, -1.42], "O72": [1.34, -2.54, 1.7], "O49": [0.65, 0.45, 3.39], "O109": [-0.54, -0.37, -3.64], "Si125": [-0.02, 1.93, 3.26], "Hf34": [0.54, 3.18, -2.01], "O207": [-3.39, 0.23, 1.85], "Hf3": [-1.82, -1.97, -3.06], "Hf36": [-3.78, -1.47, 0.55], "O191": [-0.24, -4.35, -0.09], "Hf25": [-4.14, 0.27, -2.22], "O78": [-3.66, -1.44, -3.03], "O98": [-1.11, 4.56, -1.93], "O107": [0.73, -3.35, -3.79], "O210": [-4.04, -3.21, -0.35], "O79": [-2.09, -3.93, -2.71], "O77": [1.93, -4.71, -1.91], "Hf6": [-0.11, -4.87, -2.68], "O215": [4.36, -3.22, -1.66], "O120": [-1.47, -2.47, -4.99], "O119": [0.96, 4.54, -3.47], "O43": [-3.78, 4.76, -1.53], "O219": [4.36, -2.15, -4.03], "Hf1": [-4.98, -4.45, -1.46], "O47": [4.8, 5.13, -0.62], "O171": [-1.12, -5.44, -4.44], "Hf35": [-3.02, -5.0, -4.23], "O189": [3.35, -4.42, -4.62], "O224": [-4.87, -4.44, -3.45], "O108": [-3.76, -3.9, -5.7], "Hf7": [5.22, -3.55, -5.13], "O211": [-5.15, -1.7, -6.11], "O202": [4.27, -3.6, -6.91]}}, {"charge": "0", "net_spin_moment_mu_B": 1, "atoms": [{"atom": "Cl226", "bonds_angstrom": {"Hf24": 2.519, "Hf20": 2.723, "Hf40": 2.779}, "bond_angles_degrees": [85.0, 124.0, 128.7], "iao_charge": -0.27}, {"atom": "Hf34", "bonds_angstrom": {"O119": 2.047, "O50": 2.106, "O193": 2.109, "O98": 2.151, "O180": 2.205, "O86": 2.278, "O69": 2.771}, "iao_charge": 1.34, "iao_charge_in_the_clean_stack": 1.5}, {"atom": "Hf20", "bonds_angstrom": {"O106": 2.047, "O91": 2.064, "O109": 2.117, "O195": 2.146, "O69": 2.147, "Cl226": 2.723}, "iao_charge": 1.33, "iao_charge_in_the_clean_stack": 1.57}, {"atom": "O50", "bonds_angstrom": {"Hf40": 1.983, "Hf34": 2.106, "Hf14": 2.151}, "bond_angles_degrees": [91.3, 109.9, 154.1], "iao_charge": -0.75, "iao_charge_in_the_clean_stack": -0.78}, {"atom": "Hf35", "bonds_angstrom": {"O108": 1.958, "O171": 1.967, "O79": 2.019, "O160": 2.048, "O224": 2.134}, "iao_charge": 1.5, "iao_charge_in_the_clean_stack": 1.5}, {"atom": "O43", "bonds_angstrom": {"Hf19": 2.03, "Hf14": 2.17, "Hf1": 2.234}, "bond_angles_degrees": [94.7, 103.7, 155.1], "iao_charge": -0.79, "iao_charge_in_the_clean_stack": -0.81}, {"atom": "Hf40", "bonds_angstrom": {"O46": 1.97, "O50": 1.983, "O207": 2.085, "O209": 2.111, "O198": 2.142, "Cl226": 2.779}, "iao_charge": 1.61, "iao_charge_in_the_clean_stack": 1.68}, {"atom": "O114", "bonds_angstrom": {"Hf36": 2.016, "Hf3": 2.091, "Hf25": 2.213}, "bond_angles_degrees": [95.6, 102.6, 124.1], "iao_charge": -0.78, "iao_charge_in_the_clean_stack": -0.81}], "new_bonds_angstrom": {"Hf14–O50": 2.15, "Hf20–Cl226": 2.72, "Hf24–Cl226": 2.52, "Hf40–O209": 2.11, "Hf40–Cl226": 2.78, "O44–Si136": 1.94}, "broken_bonds_angstrom": {"Hf20–O50": 3.69, "Hf35–O43": 2.93, "Hf40–O114": 3.21}, "largest_move_of_a_host_atom_angstrom": {"within 5 Å": 1.19, "beyond": 0.57}, "hirshfeld_spins": {"Hf34": 0.35, "Hf20": 0.32}, "hyperfine_couplings_MHz": [{"atom": "Hf34", "isotope": "Hf-177", "isotropic": 233.2, "principal_values": [217.4, 223.8, 258.5]}, {"atom": "Hf20", "isotope": "Hf-177", "isotropic": 108.8, "principal_values": [90.7, 98.8, 136.8]}, {"atom": "O69", "isotope": "O-17", "isotropic": -28.7, "principal_values": [-39.1, -23.7, -23.4]}, {"atom": "O50", "isotope": "O-17", "isotropic": -6.0, "principal_values": [-9.3, -4.4, -4.4]}], "localised_orbitals": [{"eV": 3.31, "spin": "up", "filling": 1.0, "share_on_the_near_atoms": 0.74, "largest_shares": {"Hf34": 0.29, "Hf20": 0.26, "O69": 0.09, "O50": 0.07}}], "included_correction_for_periodic_images_eV": -0.01}, {"charge": "−1", "net_spin_moment_mu_B": 0, "atoms": [{"atom": "Cl226", "bonds_angstrom": {"Hf24": 2.526, "Hf20": 2.707, "Hf40": 2.762}, "bond_angles_degrees": [85.7, 124.4, 130.7], "iao_charge": -0.26}, {"atom": "Hf20", "bonds_angstrom": {"O91": 2.057, "O106": 2.131, "O109": 2.137, "O69": 2.147, "O195": 2.233, "Cl226": 2.707}, "iao_charge": 1.21, "iao_charge_in_the_clean_stack": 1.57}, {"atom": "O50", "bonds_angstrom": {"Hf40": 1.96, "Hf34": 2.12, "Hf14": 2.129}, "bond_angles_degrees": [92.0, 111.3, 154.4], "iao_charge": -0.72, "iao_charge_in_the_clean_stack": -0.78}, {"atom": "Hf34", "bonds_angstrom": {"O119": 2.078, "O193": 2.097, "O50": 2.12, "O180": 2.201, "O98": 2.22, "O86": 2.392}, "iao_charge": 1.15, "iao_charge_in_the_clean_stack": 1.5}, {"atom": "O69", "bonds_angstrom": {"Hf8": 2.071, "Hf11": 2.093, "Hf20": 2.147}, "bond_angles_degrees": [95.7, 106.0, 155.6], "iao_charge": -0.74, "iao_charge_in_the_clean_stack": -0.83}, {"atom": "Hf35", "bonds_angstrom": {"O171": 1.96, "O108": 1.962, "O79": 2.014, "O160": 2.045, "O224": 2.153}, "iao_charge": 1.5, "iao_charge_in_the_clean_stack": 1.5}, {"atom": "O43", "bonds_angstrom": {"Hf19": 2.026, "Hf14": 2.185, "Hf1": 2.214}, "bond_angles_degrees": [94.7, 104.5, 154.9], "iao_charge": -0.79, "iao_charge_in_the_clean_stack": -0.81}, {"atom": "Hf40", "bonds_angstrom": {"O50": 1.96, "O46": 1.979, "O207": 2.098, "O209": 2.114, "O198": 2.136, "Cl226": 2.762}, "iao_charge": 1.59, "iao_charge_in_the_clean_stack": 1.68}], "new_bonds_angstrom": {"Hf14–O50": 2.13, "Hf20–Cl226": 2.71, "Hf24–Cl226": 2.53, "Hf40–O209": 2.11, "Hf40–Cl226": 2.76, "O44–Si136": 1.94}, "broken_bonds_angstrom": {"Hf20–O50": 3.7, "Hf34–O69": 3.06, "Hf35–O43": 2.93, "Hf40–O114": 3.24}, "largest_move_of_a_host_atom_angstrom": {"within 5 Å": 1.3, "beyond": 0.6}, "localised_orbitals": [{"eV": 4.13, "spin": "both", "filling": 1.0, "share_on_the_near_atoms": 0.71, "largest_shares": {"Hf34": 0.3, "Hf20": 0.26, "O69": 0.07}}], "included_correction_for_periodic_images_eV": -0.1}], "higher_forms_with_the_passivant": {"charge +1": {"r²SCAN": [{"eV_higher": 0.05, "net_spin_moment_mu_B": 0, "new_bonds_angstrom": {"Hf6–O79": 2.21, "Hf8–O71": 2.48, "Hf9–O100": 2.25, "Hf14–O50": 2.2, "Hf19–O76": 2.5, "Hf20–O80": 2.26, "Hf20–Cl226": 2.72, "Hf24–Cl226": 2.58, "Hf39–O105": 2.32, "Hf40–O209": 2.13, "Hf40–Cl226": 2.75, "O44–Si136": 1.98}, "broken_bonds_angstrom": {"Hf1–O79": 3.17, "Hf6–O80": 2.9, "Hf9–O204": 3.21, "Hf11–O69": 3.42, "Hf17–O78": 3.2, "Hf20–O50": 3.54, "Hf28–O89": 3.16, "Hf35–O43": 3.14}}, {"eV_higher": 0.21, "net_spin_moment_mu_B": 0, "new_bonds_angstrom": {"Hf9–O100": 2.4, "Hf14–O50": 2.18, "Hf20–Cl226": 2.68, "Hf24–Cl226": 2.54, "Hf39–O105": 2.28, "Hf40–O209": 2.1, "Hf40–Cl226": 2.79, "O44–Si136": 1.93}, "broken_bonds_angstrom": {"Hf9–O204": 3.09, "Hf10–O220": 2.91, "Hf11–O69": 3.36, "Hf20–O50": 3.6, "Hf28–O89": 3.17, "Hf35–O43": 2.99, "Hf40–O114": 3.03}}, {"eV_higher": 0.3, "net_spin_moment_mu_B": 0, "new_bonds_angstrom": {"Hf9–O100": 2.42, "Hf14–O50": 2.21, "Hf16–O60": 2.81, "Hf20–Cl226": 2.66, "Hf24–Cl226": 2.53, "Hf39–O105": 2.19, "Hf40–O209": 2.13, "Hf40–Cl226": 2.88, "O44–Si136": 1.71}, "broken_bonds_angstrom": {"Hf9–O204": 3.07, "Hf11–O69": 3.31, "Hf20–O50": 3.43, "Hf28–O89": 3.25, "Hf40–O114": 3.3, "Si136–O207": 2.93}}]}, "charge 0": {"r²SCAN": [{"eV_higher": 0.59, "net_spin_moment_mu_B": 1, "new_bonds_angstrom": {"Hf20–Cl226": 2.91, "Hf24–Cl226": 2.5, "Hf40–Cl226": 2.58}}, {"eV_higher": 0.73, "net_spin_moment_mu_B": 1, "new_bonds_angstrom": {"Hf20–Cl226": 2.83, "Hf24–Cl226": 2.49, "Hf40–O209": 2.62, "Hf40–Cl226": 2.61}}]}, "charge −1": {"r²SCAN": [{"eV_higher": 0.39, "net_spin_moment_mu_B": 0, "new_bonds_angstrom": {"Hf8–O71": 2.44, "Hf9–O100": 2.26, "Hf14–O50": 2.2, "Hf19–O76": 2.5, "Hf20–Cl226": 2.88, "Hf24–Cl226": 2.54, "Hf29–O211": 2.51, "Hf35–O120": 2.78, "Hf37–O186": 2.48, "Hf38–O73": 2.79, "Hf39–O105": 2.51, "Hf40–O209": 2.14, "Hf40–Cl226": 2.61, "O44–Si136": 1.9}, "broken_bonds_angstrom": {"Hf5–O170": 2.9, "Hf7–O211": 3.06, "Hf9–O204": 3.24, "Hf11–O69": 3.12, "Hf17–O78": 2.88, "Hf20–O50": 3.74, "Hf28–O89": 3.01, "Hf35–O43": 3.11, "Hf37–O184": 3.14}}, {"eV_higher": 0.52, "net_spin_moment_mu_B": 0, "new_bonds_angstrom": {"Hf20–Cl226": 2.83, "Hf24–Cl226": 2.57, "Hf40–Cl226": 2.57}}, {"eV_higher": 0.56, "net_spin_moment_mu_B": 0, "new_bonds_angstrom": {"Hf14–O171": 2.55, "Hf20–Cl226": 3.01, "Hf24–Cl226": 2.5, "Hf40–O209": 2.35, "Hf40–Cl226": 2.57, "O44–Si136": 1.9}}]}}, "charges_tried_and_not_held_with_the_passivant": {"r²SCAN": {"+4": "a hole lay in the stack's own filled states, wholly or in part", "+3": "the charge or a change of bonds went elsewhere in the stack", "+2": "a hole lay in the stack's own filled states, wholly or in part", "−3": "an electron lay in the stack's own empty states, wholly or in part", "−4": "an electron lay in the stack's own empty states, wholly or in part"}}, "run_times": ["r²SCAN relaxation in our DFT code, 47 runs (224 to 225 atoms): 104 to 2,550 s each on 16 vCPUs (AMD EPYC, AMD EPYC 9755, Intel Xeon, Intel Xeon 6975P-C).", "search of the defect's forms with the learned potential PET-MAD, 4 runs (224 to 225 atoms): 139 to 304 s each on 16 vCPUs (AMD EPYC, Intel Xeon).", "r²SCAN single point with a search for lower states in our DFT code, 7 runs (224 to 225 atoms): 203 to 686 s each on 16 vCPUs (AMD EPYC, Intel Xeon, Intel Xeon 6975P-C).", "r²SCAN rough single points on the proposed forms in our DFT code, 3 runs (224 to 225 atoms): 69 to 199 s each on 16 vCPUs (AMD EPYC, Intel Xeon 6975P-C).", "relaxations with a learned potential, and not DFT, 12 runs (224 to 225 atoms): 7 to 16 s each on one shared H100.", "HSE06 relaxation in our DFT code, 6 runs (224 to 225 atoms): 633 to 1,362 s each on 16 vCPUs (AMD EPYC, Intel Xeon).", "HSE06 single point with a search for lower states in our DFT code (225 atoms): 48 s on one H200.", "HSE06 relaxation in our DFT code, 4 runs (224 to 225 atoms): 609 to 4,253 s each on 32 vCPUs (AMD EPYC, AMD EPYC 9755, Intel Xeon).", "HSE06 single point with a search for lower states in our DFT code, 6 runs (224 to 225 atoms): 878 to 2,502 s each on 32 vCPUs (AMD EPYC, AMD EPYC 9755, Intel Xeon).", "HISS single point with a search for lower states in our DFT code, 3 runs (224 atoms): 61 to 74 s each on one H100.", "HISS single point with a search for lower states in our DFT code (225 atoms): 75 s on one H200.", "TASK single point with a search for lower states in our DFT code, 3 runs (224 atoms): 15 to 24 s each on one H100.", "TASK single point with a search for lower states in our DFT code, 4 runs (225 atoms): 191 to 825 s each on 16 vCPUs (AMD EPYC, Intel Xeon).", "r²SCAN relaxation in our DFT code (225 atoms): 14 s on one H100.", "HISS single point with a search for lower states in our DFT code, 3 runs (225 atoms): 1,889 to 2,524 s each on 32 vCPUs (AMD EPYC, Intel Xeon)."]}